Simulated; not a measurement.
{"formula": "Rb2BeBr4", "space_group": "P2_1/m", "property": "relaxed structure and formation energy", "method": {"name": "r²SCAN+rVV10", "program": "dft"}, "notes": ["The hull is built from a list of measured and predicted phases of these elements, in the same method. Most of those were relaxed by a learned potential and then loosely by DFT, which in a few left the potential's cell as it was.", "A label such as Rb1 counts that element's sites, in the structure's order.", "The formation energy is relative to bcc Rb, hcp Be and solid Br₂.", "The gap of a halide in r²SCAN+rVV10 is typically 25 to 35% too narrow, by our tests."], "values": {"formation_energy_eV_per_atom": -1.695, "energy_above_hull_meV_per_atom": 0, "cohesive_energy_eV_per_atom": 3.33, "band_gap_eV": 5.13, "gap_is_direct": false, "least_direct_gap_eV": 5.15, "density_g_per_cm3": 3.73, "volume_Å3_per_atom": 31.79, "magnetic_order": "none", "dimensions_of_bonding": 3, "is_polar": false, "nearest_neighbours_Å": {"Be–Br": 2.18, "Rb–Br": 3.33}, "neighbours": {"Rb1": "8 Br at 3.51 to 3.65 Å", "Rb2": "9 Br at 3.33 to 3.73 Å and 1 Be at 3.64 Å", "Be": "4 Br (2 at 2.18, 1 at 2.19 and 1 at 2.24 Å) [BeBr₄ tetrahedron]", "Br1": "1 Be at 2.24 Å and 5 Rb at 3.41 to 3.73 Å", "Br2": "1 Be at 2.19 Å and 4 Rb (1 at 3.33, 1 at 3.51 and 2 at 3.65 Å)", "Br3": "1 Be at 2.18 Å and 4 Rb at 3.43 to 3.54 Å"}, "lowest_mixture_of_other_formulas": [{"formula": "Rb3BeBr5", "space_group": "I4/mcm", "share_of_atoms": 0.643, "formation_energy_eV_per_atom": -1.768, "structure_is_from": "Alexandria"}, {"formula": "RbBeBr3", "space_group": "C2/m", "share_of_atoms": 0.357, "formation_energy_eV_per_atom": -1.536, "structure_is_from": "OQMD"}], "energy_above_that_mixture_meV_per_atom": -10}, "structure": {"cell": {"a": 6.85, "b": 7.206, "c": 9.589, "beta": 109.88}, "sites": [["Rb", "2e", 0.1634, 0.25, 0.4001], ["Rb", "2e", 0.3027, 0.25, 0.9692], ["Be", "2e", 0.6743, 0.25, 0.7731], ["Br", "2e", 0.834, 0.25, 0.0195], ["Br", "2e", 0.8981, 0.25, 0.6553], ["Br", "4f", 0.4769, 0.0049, 0.7137]], "relaxed_in": "r²SCAN+rVV10", "before_relaxation": {"source": "a calculated one from the Alexandria database", "space_group": "P2_1/m", "cell": {"a": 7.242, "b": 7.29, "c": 9.993, "beta": 107.4}, "sites": [["Rb", "2e", 0.1997, 0.25, 0.4242], ["Rb", "2e", 0.2896, 0.25, 0.9639], ["Be", "2e", 0.6892, 0.25, 0.7811], ["Br", "2e", 0.827, 0.25, 0.0104], ["Br", "2e", 0.9019, 0.25, 0.6613], ["Br", "4f", 0.4973, 0.0087, 0.7237]]}}, "notes_on_the_results": {"notes": ["DFT reaches this structure both by itself and after a learned potential has taken the relaxation's first steps. No distortion of lower symmetry was looked for, except any that an order of spins or orbitals brings, so the crystal may be unstable against one.", "Another structure of this formula, one built by analogy with a form of Rb₂ZnBr₄, in space group Pnma, lies 4 meV per atom below the crystal, which counts as a tie, and has nearly the same volume.", "No moments survive from a start with parallel spins.", "The band gap is indirect, from the zone-boundary point k = (0.5, 0, 0) to Γ. The least direct gap lies at Γ. Here k is in the reciprocal axes of the conventional cell."], "on_the_method": {"known_error": "On compounds with a large volume per atom in our tests, it missed measured formation enthalpies by 0.06 eV per atom and volumes by 1.7% on average. Its competing phases and elements may have used any of our builds. Put on one zero, their energies agreed within 0.13 meV per atom in nine of ten, but about one magnetic run in fifty ended in another state."}}, "run_times": {"relaxation_and_ground_state": ["The learned potential PET-MAD, first guess at the structure, which DFT may not use (14 atoms): 11 s on 4 vCPUs (Intel Xeon).", "r²SCAN+rVV10 single point (14 atoms, 24 k-points, spin-polarised): 20 s on 4 vCPUs (Intel Xeon).", "r²SCAN+rVV10 single point, 2 runs (14 atoms): 4 s (24 k-points, spin-polarised) and 5 s (90 k-points) on 16 vCPUs (AMD EPYC).", "r²SCAN+rVV10 relaxation, 3 runs (14 atoms): from 3 s (18 k-points, 2 steps) to 5 s (24 k-points, 6 steps) on 16 vCPUs (AMD EPYC), summing to 12 s.", "r²SCAN+rVV10 single point with band energies, 2 runs (14 atoms, 24 k-points): 5 s (bands at 16 k-points) and 10 s (bands at 76 k-points) on 16 vCPUs (Intel Xeon).", "Together these used 12 vCPU-minutes."]}}